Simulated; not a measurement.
{"formula": "Li2CaPaSe4", "space_group": "I-4m2", "property": "refractive index and optical absorption", "method": {"name": "r²SCAN by independent particles, moved to HSE06's gap, without excitons, local fields, phonons or spin–orbit coupling", "program": "dft", "known_error": "We have no test on magnets, and in our tests on 54 other crystals with direct gaps over 1.2 eV, it missed the refractive index measured below the gap by 3% on average."}, "notes": ["Spin–orbit coupling, which is left out, splits a partly filled f shell, and may change the gap and this spectrum markedly.", "The onsets share the error of HSE06's gap. We have no test on such magnets, and in our tests on four magnetic dioxides of actinides HSE06 missed the measured gap by 0.3 eV on average.", "The remaining notes are on the crystal's structure and ground state.", "Few compounds of Pa have been made, so a missing competing phase is likelier than usual.", "A partly filled 5f shell has several states in r²SCAN, and a calculation can end in one that is up to 0.1 eV per atom above the lowest, with another gap and another ranking of the magnetic orders.", "r²SCAN puts the filled 5f levels of protactinium too high and the empty ones too low, so the real gap may be much wider than r²SCAN's.", "With spin–orbit coupling a gap in r²SCAN is usually too narrow, so it needn't be nearer the real one than the gap without.", "r²SCAN can choose the wrong magnetic order, or give one to a crystal that really has none."], "caution": "Some of these results are doubtful; see the notes after them.", "structure": {"cell": {"a": 5.776, "c": 11.678}, "sites": [["Li", "2a", 0, 0, 0], ["Li", "2c", 0, 0.5, 0.25], ["Ca", "2b", 0, 0, 0.5], ["Pa", "2d", 0, 0.5, 0.75], ["Se", "4e", 0, 0, 0.2475], ["Se", "4f", 0, 0.5, 0.5092]], "relaxed_in": "r²SCAN", "starting_structure": "a calculated one from the Alexandria database"}, "values": {"refractive_index_at_long_wavelengths": 2.33, "electronic_permittivity": 5.42, "refractive_index_at_589_nm": 2.47, "refractive_index_at_589_nm_by_polarisation": {"across c": 2.45, "along c": 2.5}, "birefringence_at_long_wavelengths": 0.029, "birefringence_at_589_nm": 0.054, "abbe_number": null, "onset_of_direct_absorption_at_1_per_μm_eV": 2.3, "onset_above_band_gap_eV": 0.28, "onset_of_direct_absorption_at_10_per_μm_eV": 3.91, "direct_absorption_at_589_nm_per_μm": 0.19, "efficiency_of_an_ideal_solar_cell_0.5_μm_thick_by_direct_absorption_percent": 11.1}, "ground_state": {"method": "r²SCAN", "program": "dft", "energy_above_hull_meV_per_atom": 21, "magnetic_order": "antiferromagnetic"}, "notes_on_the_results": {"notes": ["Every transition is moved up by 1.23 eV, which makes the least direct gap 2.01 eV, as in HSE06. That is also its band gap.", "The transition across r²SCAN's least direct gap is weak: its Kane energy 2|p|²/m is 0.01 eV, as a mean over polarisations (0.00 across c and 0.03 along c). That is summed over the 2 transitions within about 0.03 eV of the lowest. The first transition at that point whose mean Kane energy is 1 eV or more lies 2.44 eV higher.", "Some polarisation reaches 1 per μm at 2.19 eV, and at 2.54 eV all of them do, a spread of 0.35 eV. By axis, it is first reached at 2.54 eV across c and 2.20 eV along c. In between, the strongest absorption falls back to 1.2 per μm, at 2.39 eV.", "Up to 9 eV, the mean ε₂, smoothed by 0.1 eV, has peaks of 0.27 at 2.6 eV, 7.3 at 5.2 eV, 9.2 at 7.1 eV and 7.5 at 8.5 eV.", "Light of 589 nm lies above the direct gap, so the index there is the real part of a complex one, which we haven't tested and which can change fast with the wavelength. The mean index rises by 0.0976 from 656 to 486 nm, for an Abbe number of 15.0, which doesn't count, since the crystal absorbs at or near those wavelengths.", "Sunlight (AM1.5G) offers 14.3 mA/cm² above the band gap of 2.01 eV, of which a film 500 nm thick on a mirror, with no reflection at its front, absorbs 7.1. With only the radiative loss of a perfect absorber with that gap, a film's efficiency would be 11.1%. That is as uncertain as the absorption near the edge.", "The shift exceeds the gap that it corrects, so the strength of the absorption near the edge is uncertain. Where that absorption is strong, the index is uncertain too, even at long wavelengths. In a magnet one shift for all transitions is crude, and those within an ion's own shell, which colour many such crystals, are missing. With Pa, spin–orbit coupling could lower the edge by anything from almost nothing to about 1.2 eV, and no value from this spectrum is corrected for that. If p, d or f levels of Pa form a band edge, spin–orbit coupling mixes them, which can brighten a weak or forbidden transition, though not one that parity forbids, and can shrink the spread between polarisations. r²SCAN misplaces the f levels of Pa, so the transitions from or to them are unreliable.", "The order of its spins splits polarisations that the given structure makes alike, so the spread of the onsets is unsure, and the birefringence may owe something to that order.", "The remaining notes are on the crystal's structure and ground state.", "The ground state's moments on protactinium are the spins alone, without the orbital moments that spin–orbit coupling brings. The real moments on protactinium, and their order, may be quite different, or they may vanish.", "The ground state's band edges weren't searched for again with spin–orbit coupling, so its gap with that may be too wide."]}, "run_times": {"this_property": ["HSE06 single point with band energies, 2 runs (32 atoms, 12 k-points, bands at 6 k-points, spin-polarised): 28 to 72 min each on 32 vCPUs (Intel Xeon).", "PBEsol+U single point, with its SCF unconverged (32 atoms, 6 k-points, spin-polarised): 12 min on 4 vCPUs (Intel Xeon).", "PBEsol+U single point, 2 runs (32 atoms, 6 k-points, spin-polarised): 86 s to 15 min each on 4 vCPUs (Intel Xeon).", "PBEsol+U search for the lowest filling of the orbitals (32 atoms, 6 k-points, spin-polarised, light settings): 5.8 min on 16 vCPUs (Intel Xeon).", "r²SCAN single point with independent-particle optics, 2 runs (32 atoms, 60 k-points, spin-polarised): 8.0 min (1 k-point for the optics, 115 empty bands) and 4.0 h (210 empty bands, k·p interpolation between the k-points) on 16 vCPUs.", "Together these used 124 vCPU-hours."]}}